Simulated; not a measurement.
{"formula": "ScTi2O5", "space_group": "Cc", "property": "dielectric response", "method": {"name": "r²SCAN+U (U = 1.4 eV on Ti) finite displacements for the vibrations and the Born charges, by forces and Berry phases, and HSE06 perturbation theory for the electronic permittivity, at 0 K, in its magnetic order", "program": "dft", "known_error": "In our tests of this method on magnetic insulators in which HSE06 gave a value, most of them with a U, the electronic permittivity was typically 5% from the measured one (12 crystals, whose mean errors reached 10%), and the static one typically 7% (15, many measured at room temperature, whose mean errors reached 21%)."}, "notes": ["Perturbation theory here doesn't take r²SCAN with spin, so the electronic permittivity is HSE06's, on the same structure.", "The indices and the reflectance, at normal incidence, hold well below the gap and above the vibrations, and the polarisability is by Clausius and Mossotti's relation. A single permittivity is a mean over directions, and the single index and the reflectance follow from the mean electronic permittivity. The principal indices are listed lowest first, and the birefringence is their spread.", "Tensors have x along a and y in the plane of a and b, and a Born tensor is that of the atom at its site's listed position, with a row for each direction of the field. An element's sites are numbered in the structure's order.", "The listed frequencies are harmonic, at Γ and transverse, with each degenerate set given once. Stability away from Γ wasn't calculated.", "The static permittivity is for a cell that keeps its shape, so it leaves out any part from a piezoelectric strain.", "The remaining notes are on the crystal's structure and ground state.", "r²SCAN+U can choose the wrong magnetic order, or give one to a crystal that really has none.", "A U can give moments to a compound with one d electron that really has none, as it does the metal SrVO₃, and VO₂, whose ions really pair.", "With a U, an order of the d orbitals can distort a crystal far more than it really does."], "caution": "Some of these results are doubtful; see the notes after them.", "values": {"static_permittivity": 22.3, "electronic_permittivity": 5.29, "ionic_permittivity": 17.0, "refractive_index": 2.3, "principal_refractive_indices": [2.216, 2.328, 2.351], "birefringence": 0.135, "reflectance_below_the_gap": 0.155, "electronic_polarisability_Å3_per_formula_unit": 12.7, "static_permittivity_tensor": [[19.3, 0, 1.0], [0, 24.5, 0], [1.0, 0, 23.1]], "electronic_permittivity_tensor": [[5.41, 0, 0.06], [0, 5.53, 0], [0.06, 0, 4.92]], "born_charges_e": [{"site": "Sc", "mean": 4.32, "tensor": [[3.73, -0.13, 0.28], [0.04, 5.19, 0.66], [0.34, -0.05, 4.03]]}, {"site": "Ti1", "mean": 3.54, "tensor": [[4.14, -1.15, 0.48], [-0.66, 3.11, -0.23], [0.26, -0.17, 3.38]]}, {"site": "Ti2", "mean": 5.06, "tensor": [[5.07, 0.19, -0.03], [0.53, 5.03, -0.23], [0.06, 0.38, 5.09]]}, {"site": "O1", "mean": -2.6, "tensor": [[-2.45, -0.35, -0.18], [0.06, -2.41, -0.02], [0.22, 0.54, -2.94]]}, {"site": "O2", "mean": -2.06, "tensor": [[-2.77, 0.04, -1.31], [0.37, -1.63, 0.17], [-1.17, 0, -1.78]]}, {"site": "O3", "mean": -2.75, "tensor": [[-2.59, 0.69, -0.64], [1.74, -3.88, 0.02], [-1.0, -0.08, -1.78]]}, {"site": "O4", "mean": -2.78, "tensor": [[-2.35, -0.71, 0.66], [-0.7, -2.43, 0.5], [0.64, 0.15, -3.58]]}, {"site": "O5", "mean": -2.73, "tensor": [[-2.78, -0.49, 0.72], [0.09, -2.99, -0.39], [0.64, -0.03, -2.42]]}], "infrared_active_frequencies_cm-1": [168, 169, 173, 182, 196, 204, 207, 216, 247, 267, 275, 289, 292, 295, 302, 307, 321, 327, 342, 347, 357, 380, 383, 387, 398, 413, 419, 419, 436, 447, 458, 471, 480, 486, 493, 521, 533, 549, 558, 565, 597, 621, 650, 669, 725], "permittivity_that_each_adds": [0.2, 0.46, 0.03, 0.3, 1.34, 0.0, 0.22, 0.03, 0.11, 0.69, 0.51, 1.24, 3.1, 1.17, 0.09, 0.0, 0.01, 0.11, 0.77, 0.42, 0.26, 0.32, 0.8, 0.21, 1.21, 0.39, 1.1, 0.11, 0.27, 0.01, 0.18, 0.17, 0.11, 0.15, 0.04, 0.0, 0.14, 0.01, 0.08, 0.02, 0.24, 0.15, 0.0, 0.18, 0.01], "other_optical_frequencies_cm-1": [], "highest_polar_longitudinal_frequency_cm-1": 796}, "structure": {"cell": {"a": 10.246, "b": 5.257, "c": 7.182, "beta": 111.27}, "sites": [["Sc", "4a", 0, 0.0037, 0], ["Ti", "4a", 0.1308, 0.4928, 0.2175], ["Ti", "4a", 0.3664, 0.0014, 0.7769], ["O", "4a", 0.0739, 0.3414, 0.9331], ["O", "4a", 0.1972, 0.1568, 0.6645], ["O", "4a", 0.3073, 0.3276, 0.3299], ["O", "4a", 0.4158, 0.1449, 0.0501], ["O", "4a", 0.493, 0.2875, 0.7489]], "relaxed_in": "r²SCAN+U (U = 1.4 eV on Ti)", "starting_structure": "a calculated one from the Alexandria database"}, "ground_state": {"method": "r²SCAN+U", "program": "dft", "energy_above_hull_meV_per_atom": 18, "magnetic_order": "ferromagnetic"}, "notes_on_the_results": {"notes": ["Of the 17.0 that the ions add to the mean permittivity, 3.10 comes from the vibration at 292 cm⁻¹ (kinetic energy 59% O, 21% Sc and 19% Ti). The lowest vibration that adds 0.1 or more is at 168 cm⁻¹ (49% Sc and 45% Ti), and adds 0.20. The polar vibrations' mean frequency, weighted by what each adds and taken over inverse squares, is 288 cm⁻¹.", "The lowest optical vibration's kinetic energy is 49% Sc and 45% Ti, and the highest one's 89% O and 10% Ti.", "Where the gap without exact exchange is narrow or closed, as it is here, HSE06's electronic permittivity can be far off.", "For comparison, the crystal was relaxed again and calculated wholly in PBEsol, with a U of 4 eV on Ti. Its volume there is 0.2% larger. That gives a mean electronic permittivity of 5.49 and a static one of 23.0, with the lowest vibration at 164 cm⁻¹. That relaxation, and any run in PBEsol with phonons or Berry phases, count in this record's times, but not in its values.", "The remaining notes are on the crystal's structure and ground state.", "The crystal's relaxation began in space group C2/c with 16 atoms in the primitive cell, and didn't keep that symmetry."]}, "run_times": {"this_property": ["r²SCAN+U finite-difference Γ-point phonons with their ground state (16 atoms, 245 k-points, spin-polarised): 47 min on 16 vCPUs (AMD EPYC).", "r²SCAN+U single point with Berry-phase polarisation, 49 runs (16 atoms, 294 k-points, spin-polarised): 97 s to 4.3 min each on 16 vCPUs (AMD EPYC), summing to 2.3 h.", "HSE06 single point (16 atoms, 48 k-points, spin-polarised): 3.8 min on 16 vCPUs (AMD EPYC).", "HSE06 DFPT permittivity and Born charges with their ground state (16 atoms, 48 k-points, 144-point k-mesh for the field's response in a reduced basis, 18-point k-mesh for the exact exchange in that response, spin-polarised): 65 min on 32 vCPUs (AMD EPYC).", "PBEsol+U single point, 4 runs (16 atoms, spin-polarised): from 12 s (30 k-points, light settings) to 25 s (60 k-points) on 4 vCPUs (AMD EPYC), summing to 69 s.", "PBEsol+U single point (16 atoms, 245 k-points, spin-polarised): 23 s on 16 vCPUs (AMD EPYC).", "PBEsol+U search for the lowest filling of the orbitals, 2 runs (16 atoms, 15 k-points, spin-polarised, light settings): 10 to 45 s each on 4 vCPUs (AMD EPYC).", "PBEsol+U relaxation (16 atoms, 60 k-points, spin-polarised, 8 steps): 28 s on 16 vCPUs (AMD EPYC).", "PBEsol+U single point with band energies, 3 runs (16 atoms, 245 k-points, spin-polarised): from 21 s (bands at 15 k-points) to 28 s (bands at 107 k-points) on 16 vCPUs (AMD EPYC), summing to 71 s.", "PBEsol+U DFPT Γ-point phonons, permittivity and Born charges with their ground state (16 atoms, 100 k-points, 120-point k-mesh for the field's response in a reduced basis, spin-polarised): 20 min on 16 vCPUs (AMD EPYC).", "Together these used 90 vCPU-hours."]}}